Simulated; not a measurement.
{"formula": "NaCl", "space_group": "Fm-3m", "property": "the elastic constants, and the bulk, shear and Young's moduli", "method": {"name": "small strains, starting from the crystal as relaxed in revPBE+D3", "program": "our DFT code", "run_in": "revPBE+D3", "as_run": ["Our DFT code strained the relaxed crystal, in revPBE+D3."], "in_general": "The cell is strained slightly along each independent direction, its atoms are relaxed, and the elastic constants are read from the stresses, in the ground state's own method and magnetic order. The moduli are Hill's means for a dense polycrystal at 0 K. They say how a perfect crystal gives at first, and nothing of when it yields or breaks. Our DFT code, VASP or ABINIT gives the forces and stresses, and our own scripts fit the constants to them. Outside our DFT code they also relax the atoms, and they correct VASP's stress for its cutoff."}, "notes": ["Our DFT code strained the relaxed crystal, in revPBE+D3."], "values": {"bulk_modulus_in_GPa": 27, "shear_modulus_in_GPa": 17, "Young's_modulus_in_GPa": 41}, "structure": {"cell": {"a": 5.585}, "sites": [["Na", "4a", 0, 0, 0], ["Cl", "4b", 0.5, 0.5, 0.5]], "relaxed_in": "revPBE+D3", "starting_structure": "a measured one from the Crystallography Open Database"}, "notes_on_the_results": {"notes": ["Elastic constants in GPa (atoms relaxed under strains of about 1%): C₁₁ = 62.4, C₁₂ = 8.6, C₄₄ = 11.8.", "A polycrystal, by Hill's mean: bulk modulus 26.5 GPa, shear modulus 16.6 GPa, Young's modulus 41.2 GPa, Poisson's ratio 0.24."]}, "run_times": {"this_calculation": ["Our DFT code, revPBE+D3 relaxation in a fixed cell for the elastic constants, 2 runs (2 atoms, 432 k-points, 1 step): 1 s each on 4 vCPUs (Intel Xeon)."]}}